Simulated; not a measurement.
{"formula": "WFe2Pt", "space_group": "I-4m2", "property": "optical response and colour of a metal", "method": {"name": "r²SCAN", "program": "dft", "known_error": "In our tests on 21 metals, its reflectance near 633 nm missed the measured one by 4 percentage points in the median, but by 19 to 28 in copper, TiN and AuAl₂, and in an earlier test by 38 in VN."}, "notes": ["The spectrum is that of independent particles, without local fields or spin–orbit coupling. The free electrons' damping isn't calculated, but taken as 0.1 eV. The transitions between bands are smeared by 0.1 eV, and their lifetimes, which would smooth peaks and dips, are left out.", "A reflectance is a flat surface's at normal incidence, and the colour is that of its mirror reflection in daylight. They and ε are means over polarisations. The film is free-standing and has that mean ε, and the sunlight is AM1.5G. The sphere is far smaller than the wavelength, and a value for a range is a mean over photon energy. The dip is the lowest clear local minimum from 390 to 750 nm, and its place is only rough.", "These are the figures of the magnetic order that is given, and can change much with that order. The plasma energy and colour can be far off if the moments are false.", "The lowest plasmon is taken as the first energy at which ε₁ rises through zero with an ε₂ under 2, or under 5 if that zero is sharp.", "The remaining notes are on the crystal's structure and ground state.", "r²SCAN puts the magnetic metals Cr, Fe and Co too low in energy beside many of their compounds, so one that has been made can seem unstable, most of all where that element is among its competing phases.", "r²SCAN can give a metal moments that are too large, or that the real one lacks, and can choose the wrong order."], "structure": {"cell": {"a": 3.723, "c": 7.785}, "sites": [["W", "2a", 0, 0, 0], ["Fe", "2b", 0, 0, 0.5], ["Fe", "2c", 0, 0.5, 0.25], ["Pt", "2d", 0, 0.5, 0.75]], "relaxed_in": "r²SCAN", "starting_structure": "a calculated one from the Alexandria database"}, "values": {"unscreened_plasma_energy_of_free_electrons_eV": 3.95, "least_unscreened_plasma_energy_over_polarisations_eV": 3.3, "polarisation_of_plasmon_and_onset": "across c", "lowest_plasmon_eV": null, "interband_onset_eV": null, "reflectance_percent": {"450 nm": 57, "550 nm": 55, "633 nm": 56, "650 nm": 55}, "permittivity_at_633_nm": {"ε1": 10, "ε2": 29}, "dip_in_reflectance": {"wavelength_nm": 720, "reflectance_percent": 54}, "interband_ε2": {"0.5 eV": 57, "0.75 eV": 46, "1 eV": 38, "1.25 eV": 34, "1.5 eV": 29, "2 eV": 29, "3 eV": 30, "5 eV": 9.0}, "colour_CIELAB": {"L*": 79, "a*": 1, "b*": -2, "C*": 2}, "sunlight_absorbed_by_an_opaque_piece_percent": 42, "daylight_through_a_10_nm_film_percent": 15, "width_of_hyperbolic_range_eV": 0.0, "absorption_of_a_small_sphere_in_water_um2_per_um3": {"400 to 700 nm": 7.9, "700 to 1350 nm": 3.9}, "mean_interband_ε2_from_800_to_2500_nm": 40}, "ground_state": {"method": "r²SCAN", "program": "dft", "energy_above_hull_meV_per_atom": 166, "magnetic_order": "ferrimagnetic"}, "notes_on_the_results": {"notes": ["The free electrons' plasma energy is 3.95 eV (4.2 across c and 3.3 along c). The plasmon is given for light polarised across c, where the crystal conducts best. That polarisation's ε₁ first rises through zero at 0.78 eV, but with an ε₂ of 46 that is too damped to count as a plasmon. That polarisation has no plasmon up to 24 eV.", "For light polarised across c, the ε₂ of the transitions between bands is already over 1 at 0.3 eV, the lowest energy that is looked at, so no onset is given.", "The absorption of a small sphere of it in water has no strong, clear peak between 0.5 and 5 eV, but rises to 53 μm² per μm³ by 5 eV. The sphere's plasmon needs ε₁ near −3.5 and a small ε₂.", "From 0.49 eV to 0.78 eV, ε₁ is negative for one polarisation and positive for another, and that is the widest of several such stretches. But to count as hyperbolic it has to be larger in size than ε₂ in both, and no such range is 0.05 eV wide. Within that stretch it comes nearest at 0.64 eV, where ε is −5.9 + 55i across c and 5.9 + 61i along c."]}, "run_times": {"this_property": ["r²SCAN single point with independent-particle optics (4 atoms, 3,888 k-points, 972-point k-mesh for the optics, 73 bands, k·p interpolation between the k-points, spin-polarised): 2.1 min on 4 vCPUs (AMD EPYC)."]}}